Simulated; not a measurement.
{"material": "P4/nmm TaMoN(001) on I4₁/amd Sn(110)", "family": "joints between two conductors", "design": {"substrate": "Sn", "film": "TaMoN", "fit": 1}, "method": "One abrupt interface between two stoichiometric slabs in vacuum, at 0 K, with the film strained to the substrate. Indices are on the axes of each space group's standard setting. Each crystal was relaxed beforehand in r²SCAN+rVV10 in VASP. The learned potential PET-MAD ranked its faces and endings, and with D3 chose the arrangement, and but for magnetic metals and some other magnets set the film's thinning and inner displacements and each slab's far face, which DFT holds as they are. r²SCAN+rVV10 in our DFT code (PAW, 480 eV, dipole correction) relaxed up to 6 Å on each side of the interface, and the same atoms of each slab alone, for up to three pairs of endings. The values are those of the pair with the highest work of separation less the cost of its two cuts, which is the potential's less what the bare slabs gain in DFT.", "check_against_measurements": {"summary": "The works were compared with published values for 30 pairs. The 6 pairs of solid elements, whose values rest on estimated surface energies, were 0.27 J/m² off (root mean square), but the 24 of a metal on a carbide, nitride or boride, mostly measured as liquid drops and then raised by 28% (the median by which the solid metals' calculated surface energies exceed their liquids' measured surface tensions), were 1.3 J/m² too high on average, and their differences hardly beat predicting none (1.15 against 1.26 J/m²). The work functions of 41 faces, nearly all of elements, were 0.31 eV off, and 0.11 eV too low on average. Works between other compounds, and the distance, are unchecked. About a fifth of the library was added after this comparison: most of its magnets, ordered alloys and semimetals, every crystal of over 24 atoms, and those with Pr, Nd or a noble gas.", "properties": {"work of separation": {"bar": "missed, with an error in a change of 1.18 J/m², against a bar of 0.45 and 1.44 for predicting no change", "least_change_taken_as_resolved": "1.45 J/m²"}, "contact potential": {"bar": "missed, with an error in a change of 0.41 eV, against a bar of 0.30 and 0.82 for predicting no change", "least_change_taken_as_resolved": "0.45 eV"}}}, "warnings": ["Nothing tests how far the two crystals would react in time, or whether this interface could be grown. Other faces, endings or oxygen contents can give very different values."], "substrate": {"formula": "Sn", "space_group": "I4_1/amd", "lattice_lengths_A": [5.836, 5.836, 3.185], "face": "(110)", "cells_in_the_ending": 1, "outer_planes_before_relaxing": "Sn, Sn at 2.1 Å", "bare_work_function_eV": 4.57}, "film": {"formula": "TaMoN", "space_group": "P4/nmm", "lattice_lengths_A": [3.072, 3.072, 7.81], "face": "(001)", "cells_in_the_ending": 1, "outer_planes_before_relaxing": "N, Ta at 0.3 Å, Mo at 2.2 Å", "on_the_relaxed_bare_face": "each element's outermost atom lies at a depth of 0.0 Å for N, 0.4 Å for Ta and 2.2 Å for Mo", "note": "The lattice lengths are the unstrained crystal's, and the bare levels the strained film's.", "bare_work_function_eV": 2.8}, "fit": "7 cells of TaMoN(001) on 5 of Sn(110), with [110] along [1-1-1], in 65.7 Å² and 114 atoms; the film is strained by +3.4% and −3.8% in the plane and +0.3% along its normal", "values": {"work_of_separation_J_per_m2": 1.33, "shortest_distance_across_A": 2.95, "contact_potential_eV": -1.76}, "standard_errors": {}, "definitions": {"work_of_separation_J_per_m2": "The energy to part the interface into two relaxed slabs, with the film still strained.", "shortest_distance_across_A": "The shortest distance between an atom of the substrate and one of the film.", "contact_potential_eV": "The film's work function less the substrate's, on the bare faces that join."}, "search": ["the learned potential PET-MAD, with D3's dispersion, relaxed 32 placings, and has a work of separation of 1.14 J/m² for this one", "Sn ends, before relaxing and in one cell of its face, in Sn, Sn at 2.1 Å", "TaMoN ends, before relaxing and in one cell of its face, in N, Ta at 0.3 Å, Mo at 2.2 Å"], "other_endings": [], "bonding": "shortest distance across 2.95 Å (Ta–Sn, the film's atom first); contacts within 1.17 times their covalent radii and 0.7 Å of both atoms' shortest: Ta–Sn 7.6 per nm² at 2.95–3.06 Å", "structure": {"cell_A": [[-1.593, 4.127, 0.0], [-14.334, -4.127, 0.0], [0.0, 0.0, 40.32]], "symbols": "Sn Sn Sn Sn Sn Sn Sn Sn Sn Sn Sn Sn Sn Sn Sn Sn Sn Sn Sn Sn Sn Sn Sn Sn Sn Sn Sn Sn Sn Sn N Ta Mo Mo Ta N N Ta Mo Mo Ta N N Ta Mo Mo Ta N N Ta Mo Mo Ta N N Ta Mo Mo Ta N N Ta Mo Mo Ta N N Ta Mo Mo Ta N N Ta Mo Mo Ta N N Ta Mo Mo Ta N N Ta Mo Mo Ta N N Ta Mo Mo Ta N N Ta Mo Mo Ta N N Ta Mo Mo Ta N N Ta Mo Mo Ta N", "substrate_atoms": 30, "positions_from_the_learned_potential_A": [[-11.14, 0.01, 6.89], [-10.34, -2.06, 8.87], [-12.73, 0.0, 11.01], [-9.13, -2.19, 13.04], [-11.13, -0.05, 15.21], [-10.87, -2.25, 17.07], [-7.96, 0.01, 6.89], [-7.16, -2.06, 8.87], [-9.55, 0.0, 11.01], [-7.53, 1.93, 13.04], [-7.9, -0.3, 15.16], [-9.13, 1.6, 17.07], [-4.77, 0.01, 6.89], [-5.56, 2.07, 8.87], [-6.36, 0.0, 11.01], [-4.34, 1.97, 13.02], [-4.83, 0.09, 15.21], [-6.05, 2.11, 17.12], [-1.59, 0.01, 6.89], [-2.38, 2.07, 8.87], [-3.18, 0.0, 11.01], [-1.16, 1.94, 13.02], [-1.56, -0.15, 15.14], [-2.9, 1.78, 17.02], [-14.33, 0.01, 6.89], [-13.53, -2.06, 8.87], [-14.32, -4.12, 11.01], [-12.3, -2.2, 13.06], [-14.22, -0.37, 15.19], [-13.99, -2.69, 17.1], [-14.41, -3.59, 33.43], [-2.01, -0.35, 33.07], [-14.41, -3.59, 31.24], [-2.01, -0.35, 29.74], [-14.41, -3.59, 27.9], [-2.01, -0.34, 27.57], [-14.41, -3.59, 25.65], [-2.01, -0.34, 25.31], [-14.42, -3.59, 23.47], [-2.01, -0.34, 21.95], [-14.42, -3.56, 20.01], [-2.01, -0.34, 19.76], [-2.81, 1.71, 33.43], [-4.74, 0.83, 33.07], [-2.81, 1.71, 31.24], [-4.74, 0.83, 29.74], [-2.81, 1.72, 27.9], [-4.74, 0.84, 27.57], [-2.81, 1.72, 25.65], [-4.74, 0.84, 25.31], [-2.81, 1.72, 23.47], [-4.72, 0.84, 21.98], [-2.81, 1.72, 19.99], [-4.75, 0.79, 19.81], [-6.68, -0.06, 33.43], [-8.61, -0.94, 33.07], [-6.68, -0.05, 31.24], [-8.61, -0.94, 29.74], [-6.67, -0.05, 27.9], [-8.61, -0.93, 27.57], [-6.67, -0.05, 25.65], [-8.61, -0.93, 25.31], [-6.67, -0.05, 23.47], [-8.62, -0.95, 21.98], [-6.68, -0.06, 20.13], [-8.6, -0.92, 19.79], [-5.54, 2.89, 33.43], [-7.47, 2.01, 33.07], [-5.54, 2.89, 31.24], [-7.47, 2.01, 29.74], [-5.54, 2.9, 27.9], [-7.47, 2.01, 27.57], [-5.54, 2.9, 25.65], [-7.47, 2.01, 25.31], [-5.53, 2.9, 23.48], [-7.47, 2.01, 22.0], [-5.53, 2.88, 20.01], [-7.47, 2.01, 19.87], [-10.55, -1.82, 33.43], [-12.48, -2.71, 33.07], [-10.54, -1.82, 31.24], [-12.48, -2.71, 29.74], [-10.54, -1.82, 27.9], [-12.48, -2.7, 27.57], [-10.54, -1.82, 25.65], [-12.48, -2.7, 25.31], [-10.54, -1.82, 23.48], [-12.48, -2.7, 22.0], [-10.53, -1.83, 20.01], [-12.47, -2.71, 19.86], [-9.41, 1.12, 33.43], [-11.34, 0.24, 33.07], [-9.41, 1.13, 31.24], [-11.34, 0.24, 29.74], [-9.4, 1.13, 27.9], [-11.34, 0.25, 27.57], [-9.4, 1.13, 25.65], [-11.34, 0.25, 25.31], [-9.41, 1.12, 23.48], [-11.33, 0.25, 21.97], [-9.41, 1.13, 20.01], [-11.34, 0.22, 19.79], [-13.28, -0.65, 33.43], [-15.21, -1.53, 33.07], [-13.27, -0.64, 31.24], [-15.21, -1.53, 29.74], [-13.27, -0.64, 27.9], [-15.21, -1.52, 27.57], [-13.27, -0.64, 25.65], [-15.21, -1.52, 25.31], [-13.28, -0.64, 23.47], [-15.22, -1.53, 21.97], [-13.27, -0.64, 20.12], [-15.2, -1.48, 19.8]], "relaxed_positions_A": [[-11.14, 0.01, 6.89], [-10.34, -2.06, 8.87], [-12.73, 0.0, 11.01], [-8.9, -2.12, 13.05], [-11.13, -0.0, 15.18], [-10.72, -2.13, 17.11], [-7.96, 0.01, 6.89], [-7.16, -2.06, 8.87], [-9.55, 0.0, 11.01], [-7.31, 2.0, 13.03], [-7.88, -0.26, 15.18], [-9.05, 1.64, 17.12], [-4.77, 0.01, 6.89], [-5.56, 2.07, 8.87], [-6.36, 0.0, 11.01], [-4.13, 2.02, 13.03], [-4.82, 0.18, 15.25], [-5.94, 2.2, 17.17], [-1.59, 0.01, 6.89], [-2.38, 2.07, 8.87], [-3.18, 0.0, 11.01], [-0.91, 2.01, 13.05], [-1.56, -0.08, 15.15], [-2.79, 1.88, 17.1], [-14.33, 0.01, 6.89], [-13.53, -2.06, 8.87], [-14.32, -4.12, 11.01], [-12.09, -2.14, 13.03], [-14.2, -0.27, 15.25], [-13.95, -2.6, 17.16], [-14.39, -3.58, 33.46], [-1.99, -0.33, 33.1], [-14.39, -3.58, 31.27], [-1.99, -0.33, 29.78], [-14.39, -3.57, 27.94], [-1.99, -0.33, 27.6], [-14.39, -3.57, 25.68], [-1.99, -0.33, 25.34], [-14.4, -3.57, 23.5], [-1.99, -0.32, 21.99], [-14.39, -3.55, 20.04], [-1.99, -0.32, 19.81], [-2.79, 1.73, 33.46], [-4.72, 0.85, 33.1], [-2.79, 1.73, 31.27], [-4.72, 0.85, 29.78], [-2.79, 1.74, 27.94], [-4.72, 0.85, 27.6], [-2.79, 1.74, 25.68], [-4.72, 0.85, 25.34], [-2.79, 1.74, 23.5], [-4.71, 0.85, 22.0], [-2.78, 1.74, 20.05], [-4.73, 0.83, 19.85], [-6.66, -0.04, 33.46], [-8.59, -0.92, 33.1], [-6.66, -0.04, 31.27], [-8.59, -0.92, 29.78], [-6.65, -0.03, 27.94], [-8.59, -0.92, 27.6], [-6.65, -0.03, 25.68], [-8.59, -0.92, 25.34], [-6.65, -0.03, 23.5], [-8.59, -0.92, 22.0], [-6.65, -0.03, 20.16], [-8.57, -0.9, 19.84], [-5.52, 2.91, 33.46], [-7.45, 2.03, 33.1], [-5.52, 2.91, 31.27], [-7.45, 2.03, 29.78], [-5.52, 2.92, 27.94], [-7.45, 2.03, 27.6], [-5.52, 2.91, 25.68], [-7.45, 2.03, 25.34], [-5.51, 2.92, 23.5], [-7.45, 2.03, 22.02], [-5.51, 2.9, 20.04], [-7.45, 2.03, 19.9], [-10.53, -1.81, 33.46], [-12.46, -2.69, 33.1], [-10.52, -1.81, 31.27], [-12.46, -2.69, 29.78], [-10.52, -1.8, 27.94], [-12.46, -2.69, 27.6], [-10.52, -1.8, 25.68], [-12.46, -2.69, 25.34], [-10.52, -1.8, 23.5], [-12.46, -2.69, 22.02], [-10.51, -1.8, 20.05], [-12.45, -2.69, 19.89], [-9.39, 1.14, 33.46], [-11.32, 0.26, 33.1], [-9.39, 1.14, 31.27], [-11.32, 0.26, 29.78], [-9.38, 1.15, 27.94], [-11.32, 0.26, 27.6], [-9.38, 1.15, 25.68], [-11.32, 0.26, 25.34], [-9.39, 1.14, 23.5], [-11.31, 0.27, 22.0], [-9.39, 1.15, 20.05], [-11.32, 0.25, 19.82], [-13.26, -0.63, 33.46], [-15.19, -1.51, 33.1], [-13.25, -0.63, 31.27], [-15.19, -1.51, 29.78], [-13.25, -0.62, 27.94], [-15.19, -1.51, 27.6], [-13.25, -0.62, 25.68], [-15.19, -1.51, 25.34], [-13.25, -0.62, 23.5], [-15.19, -1.51, 22.0], [-13.25, -0.62, 20.15], [-15.18, -1.47, 19.86]], "largest_force_eV_per_A": 0.05}, "run_times": ["structure search with the learned potential PET-MAD and D3 (114 atoms): 163 s on 16 vCPUs (AMD EPYC).", "r²SCAN+rVV10 relaxation of a slab in our DFT code, 3 runs (30 to 114 atoms): 70 to 332 s each on 16 vCPUs (AMD EPYC).", "r²SCAN+rVV10 single point of a slab in our DFT code, 3 runs (30 to 114 atoms): 28 to 208 s each on 16 vCPUs (AMD EPYC)."]}